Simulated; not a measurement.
{"formula": "C8H6ClF3N2O4", "space_group": "P-1", "property": "spin–orbit splittings at the band edges", "method": {"name": "r²SCAN with spin–orbit coupling", "program": "dft", "known_error": "In our tests on 11 semiconductors with no atom heavier than tellurium, r²SCAN's split-off energies were typically 5% under the measured ones (in Carrier and Wei, arXiv:cond-mat/0403409), while its gaps are usually too narrow, and its spin splittings have had only one test against measurement (Sakano et al., arXiv:1205.3005)."}, "notes": ["The bands, and so the gap, were made self-consistent with spin–orbit coupling, with no atom moved.", "The crystal has an inversion, which with time reversal keeps every level twofold, so no band's spins are split.", "Coordinates of k are in the reciprocal axes of the conventional cell.", "The remaining notes are on the crystal's structure and ground state.", "In a crystal of molecules, the gap in r²SCAN+rVV10 was typically 35 to 45% narrower than by G₀W₀ in our tests."], "structure": {"cell": {"a": 7.201, "b": 8.843, "c": 9.148, "alpha": 62.73, "beta": 81.31, "gamma": 77.79}, "sites": [["C", "2i", 0.2194, 0.3004, 0.4492], ["C", "2i", 0.2373, 0.2097, 0.3424], ["C", "2i", 0.2325, 0.1742, 0.9706], ["C", "2i", 0.2427, 0.1617, 0.1264], ["C", "2i", 0.2505, 0.0199, 0.9617], ["C", "2i", 0.2676, 0.002, 0.2665], ["C", "2i", 0.2791, 0.8599, 0.1013], ["C", "2i", 0.2882, 0.847, 0.2566], ["H", "2i", 0.2058, 0.4169, 0.106], ["H", "2i", 0.2109, 0.2975, 0.8631], ["H", "2i", 0.2426, 0.0207, 0.8443], ["H", "2i", 0.2817, 0.952, 0.5201], ["H", "2i", 0.2937, 0.7436, 0.0862], ["H", "2i", 0.3075, 0.7243, 0.3645], ["O", "2i", 0.1656, 0.623, 0.9363], ["O", "2i", 0.1874, 0.6522, 0.6637], ["O", "2i", 0.3445, 0.823, 0.7255], ["O", "2i", 0.4565, 0.5226, 0.8253], ["N", "2i", 0.226, 0.2864, 0.1805], ["N", "2i", 0.262, 0.0391, 0.3989], ["Cl", "2i", 0.2897, 0.6527, 0.7877], ["F", "2i", 0.0919, 0.2388, 0.5759], ["F", "2i", 0.1649, 0.469, 0.3628], ["F", "2i", 0.3849, 0.2747, 0.5147]], "relaxed_in": "r²SCAN+rVV10", "starting_structure": "a measured one from the Crystallography Open Database"}, "values": {"r²SCAN_gap_without_the_coupling_eV": 3.5, "r²SCAN_gap_with_the_coupling_eV": 3.5, "valence_top_at": "zone-boundary point k = (0, 0.5, 0.5)", "conduction_bottom_at": "zone-boundary point k = (0, 0, 0.5)", "valence_spin_splitting_meV": 0, "valence_spin_splitting_coefficient_α_eV_Å": 0, "conduction_spin_splitting_meV": 0, "conduction_spin_splitting_coefficient_α_eV_Å": 0}, "ground_state": {"method": "r²SCAN+rVV10", "program": "dft", "energy_above_hull_meV_per_atom": 521, "magnetic_order": "none"}, "notes_on_the_results": {"notes": ["Without the coupling, neither edge is a threefold level that lies clear of the other bands, so no split-off energy is given.", "The remaining notes are on the crystal's structure and ground state.", "Its volume ends 9% smaller than in the measured structure from which it began. The calculation leaves out thermal and zero-point expansion."]}, "run_times": {"this_property": ["r²SCAN single point, 2 runs (48 atoms): 11 s (24 k-points) and 28 s (80 k-points) on 16 vCPUs (Intel Xeon).", "r²SCAN single point with band energies, 2 runs (48 atoms, 24 k-points): 19 s (bands at 22 k-points) and 45 s (bands at 93 k-points) on 16 vCPUs (Intel Xeon).", "r²SCAN+SOC single point with band energies (48 atoms, 24 k-points, with a search for the band edges over many further k-points): 40 s on 16 vCPUs (Intel Xeon).", "Together these used 38 vCPU-minutes."]}}